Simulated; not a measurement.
{"formula": "CdPuF6", "space_group": "R-3m", "property": "magnetic ground state among collinear orders", "method": {"name": "r²SCAN+U (U = 1 eV on Pu)", "program": "dft", "known_error": "Our tests don't give its error for the magnetic order of a compound of Np or Pu, and it can choose the wrong order, or give one to a crystal that really has none."}, "notes": ["The moments are spins alone, and a site's is that within a sphere whose radius is about 0.4 of its atom's shortest bond.", "The values with spin–orbit coupling rest on a further run, with no atom moved and the spins started along c. All the others leave it out. A small change in an actinide's spin doesn't show that the coupling matters little.", "The moments on plutonium are the spins alone, without the orbital moment, which opposes the spin and is usually as large or larger. The real moments on plutonium, and their order, may be quite different, or they may vanish."], "caution": "Some of these results are doubtful; see the notes after them.", "values": {"magnetic_order": "ferromagnetic", "kind_of_order_is_decided_in_this_method": false, "net_moment_μB_per_formula_unit": 4.0, "magnetisation_T": 0.28, "site_moments_μB": {"Pu": 3.51}, "with_spin_orbit": {"sizes_of_spin_moments_μB": {"Pu": 3.34}, "net_spin_moment_μB_per_formula_unit": 3.84}, "without_it_on_the_same_k_points": {"sizes_of_spin_moments_μB": {"Pu": 3.51}, "net_spin_moment_μB_per_formula_unit": 4.0}, "list_of_orders": [{"order": "spins opposed in 2/3 of the Pu–Pu pairs at 6.09 Å and 2/3 at 6.29 Å", "energy_meV_per_magnetic_atom": -0.1}, {"order": "parallel spins", "energy_meV_per_magnetic_atom": 0}, {"order": "spins opposed in 2/3 of the Pu–Pu pairs at 6.09 Å and 1/3 at 6.29 Å", "energy_meV_per_magnetic_atom": 0.0}, {"order": "spins opposed in none of the Pu–Pu pairs at 6.09 Å and all at 6.29 Å", "energy_meV_per_magnetic_atom": 0.3}]}, "structure": {"cell": {"a": 6.092, "c": 15.66}, "sites": [["Cd", "3a", 0, 0, 0], ["Pu", "3b", 0, 0, 0.5], ["F", "18h", 0.1634, 0.8366, 0.5834]], "relaxed_in": "r²SCAN+U (U = 1 eV on Pu)", "starting_structure": "a calculated one from the Open Quantum Materials Database"}, "ground_state": {"method": "r²SCAN+U", "program": "dft", "energy_above_hull_meV_per_atom": 83}, "notes_on_the_results": {"notes": ["By their coarse meshes of k-points, the list's energies can be several meV off.", "The lowest orders that were compared lie within 1 meV per magnetic atom of each other, so in this method the crystal would order only below about 10 K, if at all, unless other pairs of spins couple more strongly.", "The crystal's relaxation began in space group Fm-3m with 8 atoms in the primitive cell, and didn't keep that symmetry.", "The magnetic order is undecided, since the lowest states are too close to rank with confidence. One of them has opposed spins and no net moment, and the values are for another.", "This is the lowest state found from four collinear starts. The list's distances and energies, per Pu, are from rougher runs with fewer k-points, on the structure relaxed from parallel spins. With the full k-points, and relaxed only where that promised a gain, the best other state lies 0.2 meV per Pu higher. The gap depends on the order: in r²SCAN+U and on the same k-points, another state, with opposed spins and no net moment, has a gap that is 0.06 eV wider. In the rougher runs, an opposed order at +0.3 meV per Pu has a gap in r²SCAN+U that is 0.14 eV wider than parallel spins'.", "The electrons with a U may settle in several states, and this is the lowest that a search found in this cell. The orbitals with a U have less symmetry than the starting structure, and the atoms were free to follow. An order of f orbitals can distort a crystal far more here than it really does."]}}